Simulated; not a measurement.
{"formula": "Cs2BaNp2O7", "space_group": "I4/mmm", "property": "band gap", "method": {"name": "HSE06, without phonons or spin–orbit coupling", "program": "dft", "known_error": "We have no test on such magnets, and in our tests on four magnetic dioxides of actinides HSE06 missed the measured gap by 0.3 eV on average."}, "notes": ["Whether the gap is direct is judged in the zone of the magnetic cell, which is twice as large as the crystal's primitive cell and folds its bands.", "HSE06 with spin–orbit coupling isn't set up here for magnets.", "Spin–orbit coupling, which is left out, splits a partly filled f shell, and may change this gap markedly.", "The remaining notes are on the crystal's structure and ground state.", "A partly filled 5f shell has several states in r²SCAN, and a calculation can end in one that is up to 0.1 eV per atom above the lowest, with another gap and another ranking of the magnetic orders.", "The ground state's moments on neptunium are the spins alone, without the orbital moments that spin–orbit coupling brings. The real moments on neptunium, and their order, may be quite different, or they may vanish.", "r²SCAN puts the filled 5f levels of neptunium too high and the empty ones too low, so the real gap may be much wider than r²SCAN's, as it was by 1.5 to 2 eV in our tests of three dioxides.", "The ground state's two gaps alone don't show whether spin–orbit coupling has inverted the bands.", "r²SCAN can choose the wrong magnetic order, or give one to a crystal that really has none."], "caution": "The crystal's structure or ground state is in some doubt; see the notes after the results.", "values": {"band_gap_eV": 3.11, "gap_type": "indirect", "least_direct_gap_eV": 3.15, "band_gap_with_spin_orbit_eV": null}, "structure": {"cell": {"a": 4.396, "c": 23.516}, "sites": [["Cs", "4e", 0, 0, 0.1911], ["Ba", "2a", 0, 0, 0], ["Np", "4e", 0, 0, 0.4086], ["O", "2b", 0, 0, 0.5], ["O", "4e", 0, 0, 0.3257], ["O", "8g", 0, 0.5, 0.0835]], "relaxed_in": "r²SCAN", "starting_structure": "a calculated one from the Alexandria database"}, "ground_state": {"method": "r²SCAN", "program": "dft", "energy_above_hull_meV_per_atom": 24, "band_gap_eV": 0.79, "band_gap_with_spin_orbit_eV": 0.33, "magnetic_order": "antiferromagnetic"}, "notes_on_the_results": {"notes": ["The remaining notes are on the crystal's structure and ground state.", "In rougher runs, whose k-points may differ, another magnetic order lies only 0.1 meV per Np above the one that is given, and has a gap in r²SCAN that is about 0.3 eV narrower."]}, "run_times": {"this_property": ["HSE06 single point with band energies, 2 runs (24 atoms, 20 k-points, bands at 4 k-points, spin-polarised): 6.8 to 10 min each on 16 vCPUs.", "PBEsol+U single point, 2 runs (24 atoms, 9 k-points, spin-polarised): 25 to 29 s each on 4 vCPUs (Intel Xeon).", "PBEsol+U search for the lowest filling of the orbitals (24 atoms, 9 k-points, spin-polarised, light settings): 2.9 min on 4 vCPUs (Intel Xeon).", "Together these used 4.7 vCPU-hours."]}}